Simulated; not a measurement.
{"formula": "Y3Ge4", "space_group": "Cmcm", "property": "dilute substitutional solute", "of": {"solute": "Te"}, "method": {"name": "r²SCAN supercell, relaxed in a fixed cell and corrected for its strain", "program": "dft", "known_error": "In pure non-magnetic metals, plain r²SCAN missed 22 measured heats of solution by 0.13 eV on average and up to 0.5, 32 changes of volume by 0.6 Å³ and up to 3.8, with transition metals' the worst, and 18 bindings with a vacancy by 0.07 eV and up to 0.2, and all three heats at saturation were 0.3 to 0.7 eV too high; no compound was checked."}, "notes": ["One atom of Te took the place of one of Ge or Y in a supercell of 70 atoms that repeats every 10.7 Å, and the atoms were relaxed in the fixed cell. Each of five unlike sites was calculated.", "An element's sites are numbered in the order in which the structure lists them."], "structure": {"cell": {"a": 4.076, "b": 10.673, "c": 14.266}, "sites": [["Y", "4c", 0, 0.0459, 0.25], ["Y", "8f", 0, 0.3308, 0.0966], ["Ge", "4a", 0, 0, 0], ["Ge", "4c", 0, 0.7729, 0.25], ["Ge", "8f", 0, 0.3797, 0.6091]], "relaxed_in": "r²SCAN", "starting_structure": "a calculated one from the Materials Project"}, "values": {"heat_of_solution_from_its_element_eV": null, "heat_of_solution_at_saturation_eV": null, "change_of_volume_Å3_per_solute_atom": null}, "ground_state": {"method": "r²SCAN", "program": "dft", "energy_above_hull_meV_per_atom": 1, "magnetic_order": "none"}, "notes_on_the_results": {"notes": ["With the Te on Ge3, a check fails. Of the 48 atoms over 5.0 Å away, it moves 2 by more than the 0.5 Å that is allowed. The largest such move is Ge's 0.51 Å, so the supercell may be too small for it, or the crystal unstable. So the numbers below are only as calculated, and none counts as a value.", "Its heat of solution on Ge3 is −0.93 eV, counted from trigonal Te (space group P3_121), so dissolving it gives off heat. That is for the growth of the host that favours the solute most, with a chemical potential, counted from the element at 0 K, of −0.22 eV for Ge, in equilibrium with solid Y₂Ge₃ from our own calculations and solid YGe from the Materials Project. The heat would be −0.50 eV on Ge2, −0.27 eV on Ge1, 1.41 eV on Y1 and 2.17 eV on Y2, in the growth that favours each. At saturation the heat on Ge3 is 1.05 eV, with chemical potentials, counted from the elements at 0 K, of −1.98 eV for Te and −0.22 eV for Ge, in equilibrium with solid YGe from the Materials Project and solid Y₂GeTe from Alexandria. That heat depends on how stable solid Y₂GeTe really is, for which only a predicted structure was used. The higher the heat at saturation, the less dissolves.", "With the Te on Ge3, relaxing moves the nearest atoms: 3 Ge by 0.24 to 0.45 Å outwards; 6 Y by up to 0.12 Å outwards. The Te ends 0.06 Å off the site, and as nearest neighbours has 3 Ge at 2.87 to 3.28 Å and 6 Y at 3.01 to 3.15 Å. By the cell's stress and the host's bulk modulus, each atom of Te would swell the crystal by 10.8 Å³, or 49% of a mean atom's volume. For the fixed cell's strain, 0.01 eV has been taken off its energy there. The solute is set against the supercell relaxed without it, which lies 0.14 eV under the undistorted crystal. This state has no moments, and no run started with one on the solute.", "On Ge2 the Te would change the volume by +8.0 Å³, and has 7 Y at 2.93 to 3.23 Å and 2 Ge at 2.94 Å. On Ge1 it would change the volume by +8.6 Å³, and has 4 Ge at 2.84 to 3.21 Å and 5 Y at 3.09 to 3.32 Å. On Y2 it would change the volume by +8.1 Å³, ends 0.81 Å off the site, and has 3 Ge at 2.81 Å and 2 Y at 3.25 Å.", "With the Te on Y1, a check fails. Of the 50 atoms over 5.0 Å away, it moves 4 by more than the 0.5 Å that is allowed. The largest such move is Ge's 0.58 Å, so the supercell may be too small for it, or the crystal unstable. That bears only on a much dearer site's figure.", "No site between the atoms was calculated. Each cell was relaxed again after the Te had been pushed 0.3 Å off its place, so that no symmetry could hold it. That lowered the cell's energy by 0.14 eV for the lone Te on Ge1, and the results above are for that form. A lower form may still have been missed. Zero-point motion and the entropy of vibrations are left out."]}, "run_times": {"this_property": ["Choice of a supercell: 2 s on 16 vCPUs (Intel Xeon).", "r²SCAN single point, 14 runs: from 44 s (14 atoms, 480 k-points) to 4.2 min (70 atoms, 96 k-points) on 16 vCPUs (AMD EPYC), summing to 35 min.", "r²SCAN relaxation in a fixed cell, 16 runs (70 atoms, 18 k-points): from 41 s (4 steps) to 3.7 min (9 steps) on 16 vCPUs (AMD EPYC), summing to 32 min.", "Together these used 18 vCPU-hours.", "Its runs, timed or not, include those on the perfect crystal, but not any shared ones behind its elements' energies and its competing phases."]}}